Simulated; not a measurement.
{"formula": "Nd3TaO7", "space_group": "Cmcm", "property": "relaxed structure and formation energy", "method": {"name": "r²SCAN", "program": "our DFT code", "known_error": "On compounds of trivalent lanthanides with 4f in the core in our tests, it missed measured volumes by 1.5% and five formation enthalpies by 0.1 eV per atom on average. Its competing phases and elements may have used one too. Put on one zero, their energies agreed within 0.13 meV per atom in nine of ten, but about one magnetic run in fifty ended in another state."}, "notes": ["A learned potential took the relaxation's first steps, and DFT finished it. No distortion of lower symmetry was looked for, except any that an order of spins or orbitals brings, so the crystal may be unstable against one.", "The values with spin–orbit coupling rest on a further run, with no atom moved. All the others leave it out. In our tests on six compounds, our DFT code and VASP differed by 0.01 eV per atom on average in the coupling's effect on the formation energy.", "The hull is built from a list of measured and predicted phases of these elements, in the same method. Most of those were relaxed by a learned potential and then loosely by DFT, which in a few left the potential's cell as it was.", "A label such as Nd1 counts that element's sites, in the structure's order.", "The formation energy is relative to double hcp Nd, bcc Ta and O₂ molecules.", "The relaxed crystal is itself among the listed phases, one from the Materials Project.", "Nd is calculated as trivalent, with its 4f electrons held in the core, so their moment and levels are left out. Its PAW file is pslibrary's, regenerated with an added f projector that was set by agreement with VASP.", "Holding 4f in the core leaves false steps in formation energy from one lanthanide to the next. In our tests against measurement, and relative to La₂O₃, the sesquioxides in plain r²SCAN are bound too weakly by 0.4 eV for each Pr, 0.25 for Nd and 0.1 for Sm, and too strongly by up to 0.1 for Tb to Er and 0.2 for Tm. Gd's and Lu's, with 4f in the valence, are 0.15 and 0.2 too weak on that scale. The steps are smaller in alloys. The energy above the hull mostly cancels these steps. A frozen 4f shell overstates the lanthanides' contraction. In our r²SCAN tests against measured cells, insulators' volumes were typically 2% too large with Pr or Nd and 1 to 2% too small with Dy to Tm, against 0.5% too large with Y, La or Lu.", "The gap in r²SCAN is usually too narrow, but the 4f levels that are left out, above all Pr's and Tb's, can really lie inside a wide gap, and make the real one narrower still.", "Its values with spin–orbit coupling are our DFT code's without it, plus the changes that VASP finds in r²SCAN, since our DFT code can't add it with our PAW files that hold 4f electrons in the core."], "structure": {"cell": {"a": 10.979, "b": 7.499, "c": 7.671}, "sites": [["Nd", "4a", 0, 0, 0], ["Nd", "8g", 0.2262, 0.2969, 0.25], ["Ta", "4b", 0, 0.5, 0], ["O", "4c", 0, 0.4307, 0.25], ["O", "8g", 0.131, 0.0235, 0.25], ["O", "16h", 0.1259, 0.3133, 0.5351]], "relaxed_in": "r²SCAN", "before_relaxation": {"source": "a calculated one from the Materials Project", "space_group": "Cmcm", "cell": {"a": 10.967, "b": 7.5, "c": 7.675}, "sites": [["Nd", "4a", 0, 0, 0], ["Nd", "8g", 0.2267, 0.2958, 0.25], ["Ta", "4b", 0, 0.5, 0], ["O", "4c", 0, 0.4308, 0.25], ["O", "8g", 0.1311, 0.023, 0.25], ["O", "16h", 0.1262, 0.3127, 0.5347]]}}, "values": {"formation_energy_eV_per_atom": -3.581, "energy_above_hull_meV_per_atom": 7, "band_gap_eV": 3.94, "gap_is_direct": false, "least_direct_gap_eV": 3.95, "density_g_per_cm3": 7.63, "volume_Å3_per_atom": 14.35, "magnetic_order_without_4f_moments": "none", "formation_energy_with_spin_orbit_eV_per_atom": -3.567, "band_gap_with_spin_orbit_eV": 3.88, "least_direct_gap_with_spin_orbit_eV": 3.89, "dimensions_of_bonding": 3, "is_polar": false, "nearest_neighbours_Å": {"Ta–O": 1.99, "Nd–O": 2.3}, "neighbours": {"Nd1": "8 O (4 at 2.40 and 4 at 2.74 Å) [NdO₈ cube]", "Nd2": "7 O at 2.30 to 2.68 Å [distorted NdO₇ pentagonal bipyramid; 2 more O at 3.53 Å]", "Ta": "6 O at 1.99 Å [TaO₆ octahedron, angles 87 to 93°]", "O1": "2 Ta at 1.99 Å (150° apart) and 2 Nd at 2.68 Å", "O2": "4 Nd (1 at 2.30, 1 at 2.31 and 2 at 2.40 Å)", "O3": "1 Ta at 1.99 Å and 3 Nd (1 at 2.45, 1 at 2.46 and 1 at 2.74 Å)"}, "shortest_distances_of_other_pairs_Å": {"Nd–Ta": 3.49, "Nd–Nd": 3.79, "Ta–Ta": 3.84}, "lowest_mixture_of_other_formulas": [{"formula": "NdTaO4", "space_group": "P2/c", "share_of_atoms": 0.545, "formation_energy_eV_per_atom": -3.498, "structure_is_from": "the Materials Project"}, {"formula": "Nd2O3", "space_group": "Ia-3", "share_of_atoms": 0.455, "formation_energy_eV_per_atom": -3.616, "structure_is_from": "the Materials Project"}], "energy_above_that_mixture_meV_per_atom": -29}, "measured": ["Measured on Nd3TaO7 (C2221): volume 14.38 Å³/atom (298 K, diffraction)."], "notes_on_the_results": {"notes": ["Through its 8 O, Nd1 shares edges with 10 Nd and 2 Ta. Through its 7 O, Nd2 shares edges with 6 Nd and 2 Ta, and corners with 3 Nd and 2 Ta. Through its 6 O, Ta shares edges with 6 Nd, and corners with 4 Nd and 2 Ta (Ta–O–Ta 150°).", "The crystal lies 7 meV per atom above another structure of this formula, in space group Pnma. That structure has a formation energy of −3.588 eV per atom and 14.6 Å³ per atom, and is listed with 44 atoms in its primitive cell. On its own mesh of k-points, that structure's gap is 4.1 eV in r²SCAN. The Materials Project or the COD lists a sample in that space group.", "No moments survive from a start with parallel spins.", "The band gap is indirect, from the zone-boundary point k = (1, 0, 0) to the zone-boundary point k = (0.5, 0.5, 0). The least direct gap lies at the zone-boundary point k = (1, 0, 0). Here k is in the reciprocal axes of the conventional cell.", "In VASP's r²SCAN, the gap with spin–orbit coupling is 3.88 eV, against 3.93 eV without it."]}, "run_times": {"relaxation_and_ground_state": ["The learned potential PET-OMat, first guess at the structure, which DFT may not use (22 atoms): 12 s on 4 vCPUs (AMD EPYC).", "Our DFT code, r²SCAN single point, 2 runs (22 atoms): 25 s (36 k-points, spin-polarised) and 40 s (128 k-points) on 4 vCPUs (AMD EPYC).", "Our DFT code, r²SCAN relaxation (22 atoms, 36 k-points, 5 steps): 12 s on 16 vCPUs (AMD EPYC).", "Our DFT code, r²SCAN single point with band energies (22 atoms, 36 k-points, bands at 57 k-points): 11 s on 16 vCPUs (AMD EPYC).", "Our DFT code, r²SCAN single point with band energies (22 atoms, 36 k-points, bands at 23 k-points): 24 s on 4 vCPUs (AMD EPYC)."]}}